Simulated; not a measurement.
{"formula": "LiMoP2O7", "space_group": "P2_1", "property": "piezoelectric response", "method": {"name": "r²SCAN+U (U = 2.7 eV on Mo), from the Berry phases and stresses of strained cells, the Born charges and the vibrations at Γ, at 0 K, with those charges from Berry phases, and with the electronic permittivity in HSE06, in its magnetic order", "program": "dft", "known_error": "In our tests of r²SCAN on three crystals like wurtzite, d₃₃ was 2 to 20% from the measured one, and a soft crystal's coefficients, or those whose electrons' and atoms' parts largely cancel, can be much further off; none of those tests was on a magnet."}, "notes": ["Perturbation theory here doesn't take r²SCAN with spin, so the electronic permittivity, on which k² and g rest in part, is HSE06's. In our tests HSE06's electronic permittivity was 5% below the measured one in MnO, and 7 to 25% below PBEsol+U's in four oxides.", "The coefficients are the independent ones of one domain, in Voigt's notation, with x along a and y in the plane of a and b. e is for a held strain, and d for a free crystal. Both change sign in the inverted crystal.", "The remaining notes are on the crystal's structure and ground state.", "The gap in r²SCAN+U may be too narrow, but a U on Mo or W can also open a gap in a crystal that is really a metal.", "r²SCAN+U can choose the wrong magnetic order, or give one to a crystal that really has none."], "caution": "The crystal's structure or ground state is in some doubt; see the notes after the results.", "structure": {"cell": {"a": 4.908, "b": 8.441, "c": 7.082, "beta": 109.04}, "sites": [["Li", "2a", 0.1858, 0, 0.1679], ["Mo", "2a", 0.2105, 0.6446, 0.225], ["P", "2a", 0.2074, 0.9315, 0.5795], ["P", "2a", 0.406, 0.3229, 0.034], ["O", "2a", 0.0582, 0.4617, 0.3636], ["O", "2a", 0.1388, 0.8487, 0.379], ["O", "2a", 0.2099, 0.1784, 0.9943], ["O", "2a", 0.237, 0.4773, 0.0093], ["O", "2a", 0.3808, 0.0811, 0.5831], ["O", "2a", 0.391, 0.826, 0.0883], ["O", "2a", 0.4054, 0.8046, 0.7361]], "relaxed_in": "r²SCAN+U (U = 2.7 eV on Mo)", "starting_structure": "a measured one from the Crystallography Open Database"}, "values": {"largest_longitudinal_e_C_per_m2": 0.23, "largest_longitudinal_d_pC_per_N": 1.9, "largest_shear_d_pC_per_N": 2.8, "size_of_hydrostatic_d_pC_per_N": 2.5, "largest_longitudinal_g_mV_m_per_N": 37.9, "largest_thickness_coupling_k2_percent": 0.8, "largest_shear_thickness_coupling_k2_percent": 0.6, "largest_clamped_film_e31f_C_per_m2": 0.21, "largest_harvesting_figure_GPa": 0.93, "e_C_per_m2": {"e14": -0.06, "e16": -0.03, "e21": -0.1, "e22": -0.13, "e23": -0.27, "e25": 0.02, "e34": -0.11, "e36": 0.0}, "d_pC_per_N": {"d14": -1.3, "d16": -0.8, "d21": 0.1, "d22": -0.1, "d23": -2.5, "d25": -1.1, "d34": -2.0, "d36": -0.5}, "elastic_constants_GPa": {"C11": 114, "C12": 50.8, "C13": 53.5, "C22": 120, "C23": 59.6, "C33": 120, "C44": 59.9, "C55": 36.5, "C66": 67.4, "C15": -24.8, "C25": -27.3, "C35": -21.8, "C46": -16.3}}, "ground_state": {"method": "r²SCAN+U", "program": "dft", "energy_above_hull_meV_per_atom": 0, "magnetic_order": "ferromagnetic", "kind_of_order_is_decided_in_this_method": false}, "notes_on_the_results": {"notes": ["The longitudinal e is largest in size along (x, y, z) = (0.11, 0.67, 0.74), at −0.23 C/m². Of that, +0.18 comes from the electrons with the atoms held, and −0.41 from the atoms' shifts.", "A plate's most nearly longitudinal thickness vibration has a coupling k² of up to 0.8%, with the plate's normal along (x, y, z) = (0.35, 0.64, 0.68). Along it, the static permittivity with the cell held is 5.7, and the stiffness against stretching is 114 GPa. A shear thickness vibration's k² is up to 0.6%, with the normal along (x, y, z) = (0.43, 0.00, 0.90). Its motion is along (x, y, z) = (0.00, 1.00, 0.00), with an e of 0.12 C/m² in size and a stiffness at zero field of 48.6 GPa. The static permittivity along that normal is 5.9.", "In a film that its substrate holds in the plane, the transverse coefficient e₃₁,f, which is the charge on its faces for a stretch in the plane, is up to 0.21 C/m² in size, with the film's normal along b. With that normal, e₃₁,f is −0.21 C/m² for a stretch along (x, y, z) = (0.08, 0.00, 1.00), against −0.04 for one across that. Of the −0.21, +0.18 comes from the electrons with the atoms held, and −0.39 from the atoms' shifts, to which the vibration at 1067 cm⁻¹ (61% O and 39% P, by kinetic energy) gives −0.28. The harvesting figure e₃₁,f²/ε is up to 0.93 GPa, with the normal along b, where the film's relative permittivity is 5.4.", "In size, the largest longitudinal d is 1.9 pC/N, along (x, y, z) = (0.26, 0.59, 0.77). The largest voltage coefficient g of a plate with electrodes on its faces, which is d over the free crystal's permittivity, both along its normal, is 37.9 mV m/N, along (x, y, z) = (0.26, 0.60, 0.76). The largest shear coefficient of any cut is 2.8 pC/N in size, with the field along b, and the shear in the plane normal to the field. The hydrostatic coefficient, which is the polarisation that an equal pressure on all sides gives, is 2.5 pC/N in size. For a field along the polar axis, in whichever sense gives the larger result, the least of the three principal strain coefficients is −0.2 pC/N. That is no further from zero than its error of 0.8 pC/N, so its sign isn't settled.", "For comparison, the crystal was relaxed again and calculated wholly in PBEsol, with a U of 4.38 eV on Mo. Its volume there is 0.4% larger. Its gap on the k-mesh is then 3.95 eV. That gives a largest longitudinal e of 0.23 C/m² and d of 2.1 pC/N. That relaxation, and any run in PBEsol with phonons or Berry phases, count in this record's times, but not in its values.", "The remaining notes are on the crystal's structure and ground state.", "The magnetic order is undecided, since the lowest states are too close to rank with confidence.", "The gap depends on the order: in r²SCAN+U and on the same k-points, another state, with opposed spins and no net moment, has a gap that is 0.19 eV wider."]}, "run_times": {"this_property": ["r²SCAN+U finite-difference Γ-point phonons with their ground state (22 atoms, 40 k-points, spin-polarised): 3.9 min on 16 vCPUs (AMD EPYC).", "r²SCAN+U single point with Berry-phase polarisation, 76 runs (22 atoms, 60 k-points, spin-polarised): 8 to 43 s each on 16 vCPUs, summing to 27 min.", "HSE06 single point (22 atoms, 12 k-points, spin-polarised): 52 s on 16 vCPUs (Intel Xeon).", "HSE06 DFPT permittivity and Born charges with their ground state (22 atoms, 12 k-points, further k-points of its own for the field's response, spin-polarised): 6.0 min on 16 vCPUs (Intel Xeon).", "PBEsol+U single point (22 atoms, 40 k-points, spin-polarised): 44 s on 4 vCPUs (Intel Xeon).", "PBEsol+U single point (22 atoms, 144 k-points, spin-polarised): 28 s on 16 vCPUs (Intel Xeon).", "PBEsol+U relaxation (22 atoms, 40 k-points, spin-polarised, 7 steps): 11 s on 16 vCPUs (AMD EPYC).", "PBEsol+U single point with band energies, 2 runs (22 atoms, 144 k-points, spin-polarised): 43 s (bands at 36 k-points) and 94 s (bands at 88 k-points) on 16 vCPUs (Intel Xeon).", "PBEsol+U DFPT Γ-point phonons, permittivity and Born charges with their ground state (22 atoms, 40 k-points, further k-points of its own for the field's response, spin-polarised): 3.6 min on 16 vCPUs (Intel Xeon).", "PBEsol+U single point with Berry-phase polarisation, 5 runs (22 atoms, 60 k-points, spin-polarised): 34 to 43 s each on 4 vCPUs (Intel Xeon), summing to 3.1 min.", "PBEsol+U single point with Berry-phase polarisation, 4 runs (22 atoms, 60 k-points, spin-polarised): 7 to 24 s each on 16 vCPUs, summing to 56 s.", "Together these used 12 vCPU-hours."]}}